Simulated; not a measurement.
{"formula": "Sc2Se", "space_group": "Cmcm", "property": "phonon-limited electrical resistivity", "method": {"name": "Harmonic phonons and their coupling to the electrons by linear response in r²SCAN, without spin–orbit coupling, and then the Boltzmann equation, whose result our own script scales to the converged plasma energy", "program": "dft", "known_error": "In our tests it gave 0.35 to 1.6 times the measured resistivities of 37 compounds, and typically 0.85 times."}, "notes": ["The mesh of phonons stands for a supercell 11 Å wide. The electrons' smearing of 0.4 eV, with which the phonons were calculated, can hide a weak charge-density wave. For the sums over the Fermi surface, the phonons and their coupling were interpolated onto a much denser mesh.", "The resistivity that is given without an axis is the inverse of the conductivity's mean over directions, the mean free path is a mean too, and the plasma energy a root mean square.", "Spin fluctuations are left out, and if they are strong here they would add to the resistivity.", "In our tests on 20 superconductors, λ in r²SCAN was typically 1.5 times the value inferred from experiment."], "caution": "Some of these results are doubtful; see the notes after them.", "structure": {"cell": {"a": 3.615, "b": 13.735, "c": 5.441}, "sites": [["Sc", "4c", 0, 0.0537, 0.25], ["Sc", "4c", 0, 0.3474, 0.25], ["Se", "4c", 0, 0.697, 0.25]], "relaxed_in": "r²SCAN", "starting_structure": "a calculated one from the Alexandria database"}, "values": {"resistivity_300K_microohm_cm": 60, "resistivity_by_axis_300K_microohm_cm": {"a": 64, "b": 36, "c": 150}, "resistivity_rise_300K_percent_per_K": 0.37, "resistivity_77K_microohm_cm": 8.6, "resistivity_of_8nm_wire_along_best_of_three_axes_300K_microohm_cm": 48, "current_weighted_mean_free_path_300K_nm": 4.2, "drude_lifetime_300K_fs": 14, "electronic_thermal_conductivity_by_wiedemann_franz_300K_W_per_m_K": 12, "plasma_energy_eV": 2.4, "plasma_energy_by_axis_eV": {"a": 2.4, "b": 3.1, "c": 1.5}, "root_mean_square_fermi_speed_1e6_m_per_s": 0.27, "states_of_both_spins_at_fermi_level_per_eV_per_atom": 0.7, "electron_phonon_coupling_lambda": 0.29, "transport_electron_phonon_coupling": 0.3, "phonon_energy_below_which_half_of_the_transport_coupling_lies_meV": 20, "phonon_energy_below_which_half_of_the_resistivity_at_77K_lies_meV": 16}, "ground_state": {"method": "r²SCAN", "program": "dft", "energy_above_hull_meV_per_atom": 59, "magnetic_order": "none"}, "notes_on_the_results": {"notes": ["The density of states is averaged over much less than 0.1 eV, and a mean over that range differs from it.", "In μΩ cm, the resistivity is 1207 times the transport coupling, λ_tr, over the square of the plasma energy in eV, times 0.95 for how fully 300 K excites the phonons, and times 1.03 for the rest: the current favours the states that scatter least, and the bands change within kT of the Fermi level. The rise with temperature and the value at 77 K are by Ziman's formula, which at 77 K lay 10 to 80% above the full Boltzmann equation in our tests.", "The wire is a square one along b, the best of three directions at right angles, whose walls scatter every electron diffusely. Wires in other directions may differ: in our two tests on cubic metals, they gave up to 7% more in NiAl, and about twice as much in ReO₃.", "The mean free path isn't scaled to the converged plasma energy, and its convergence with the mesh for the Fermi surface wasn't checked. With an eighth of the points on the mesh for the Fermi surface, the resistivity comes out within 1%, and the wire's differs by under 1%. The density of states on the mesh for the Fermi surface is 3% below the converged one, so λ is probably about as much too low. The figure that is given for the states at the Fermi level is the converged one, and not the mesh's. The phonons' own mesh wasn't refined. The phonons were calculated directly at none of the wavevectors that would double the primitive cell, so an instability there could be missed.", "The remaining notes are on the crystal's structure and ground state.", "Another structure of this formula, one built by analogy with a form of Sc₂Te, in space group Pnma, lies 34 meV per atom below the crystal."]}, "run_times": {"this_property": ["r²SCAN single point, 2 runs (6 atoms): 9 s (80 k-points) and 37 s (756 k-points) on 4 vCPUs (Intel Xeon).", "r²SCAN relaxation (6 atoms, 320 k-points, 3 steps): 13 s on 4 vCPUs (Intel Xeon).", "r²SCAN DFPT electron–phonon coupling with its ground state, Boltzmann resistivity and Eliashberg equations (6 atoms, 405 k-points, 15-point q-mesh, 7,680-point fine k- and q-mesh): 14 min on 60 vCPUs (Intel Xeon).", "Together these used 14 vCPU-hours."]}}